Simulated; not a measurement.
{"formula": "MgMnV5O12", "space_group": "P1", "property": "orbital make-up of the electronic states", "method": {"name": "r²SCAN+U (U = 1.7 eV on Mn and 1 eV on V), with Löwdin's projections of the states", "program": "our DFT code", "known_error": "In our tests on eleven compounds of Cr to Ni, VASP's U, which acts on other orbitals than our DFT code's, gave the d states 1 to 9 points more of the valence edge, in one made the lowest empty state another band's, and moved the d states' centre up by up to 0.4 eV and the anion's p down by up to 0.6 in the five where those were compared, while another choice of orbitals often changes a share by 10 to 60% of itself."}, "notes": ["Our DFT code projects the states on free atoms' orbitals, made orthogonal by Löwdin's method, and our own script averages over energy, so counts and shares are approximate.", "A shell's centre is the mean energy of the middle 80% of its filled states, over all its element's atoms, and its marks are the means around their 10% and 90% points. Its count includes its share of the bonds, so a formally empty shell has one too.", "What a shell has below the lowest energy that is counted, as in the 2s bands of N, O and F, is left out, so its count can be short.", "Energies are from the valence-band top, and states are counted down to −12 eV. A shell may have gaps between its marks, so its centre is a mean and needn't be a level. Weight in a distant band can pull a mark far out, and the centre too.", "The U lowers the filled states of the shell that it acts on and raises the empty ones, so these figures depend on its size.", "The shares of the highest filled and the lowest empty state are means over any states that are degenerate with them. Those within 0.3 eV can differ, since a flatter band nearby can outweigh that state.", "The rest of the states lies in shells that aren't named, such as most elements' outer s, or in no orbital, as between the atoms. Most metals' empty p shells aren't projected on, so their neighbours' counts and shares take in part of that weight.", "The remaining notes are on the crystal's structure and ground state.", "In our tests on oxides, the gap in r²SCAN with a U missed measured ones by 0.5 eV on average, and was about as often too wide as too narrow.", "r²SCAN+U can choose the wrong magnetic order, or give one to a crystal that really has none."], "caution": "The crystal's structure or ground state is in some doubt; see the notes after the results.", "structure": {"cell": {"a": 5.445, "b": 6.962, "c": 6.969, "alpha": 75.35, "beta": 71.5, "gamma": 71.47}, "sites": [["Mg", "1a", -0.0058, 0.0055, -0.0047], ["Mn", "1a", 0.9957, 0.6193, 0.381], ["V", "1a", 0.0057, 0.5415, 0.8983], ["V", "1a", 0.4973, 0.8084, 0.1947], ["V", "1a", 0.4878, 0.3426, 0.1075], ["V", "1a", 0.5294, 0.8782, 0.6647], ["V", "1a", 0.9868, 0.1007, 0.4675], ["O", "1a", 0.0665, 0.3226, 0.3292], ["O", "1a", 0.0917, 0.9318, 0.2925], ["O", "1a", 0.1359, 0.0214, 0.6691], ["O", "1a", 0.3526, 0.458, 0.8812], ["O", "1a", 0.4098, 0.8645, 0.9328], ["O", "1a", 0.4191, 0.5409, 0.2496], ["O", "1a", 0.5643, 0.7535, 0.463], ["O", "1a", 0.5705, 0.0731, 0.143], ["O", "1a", 0.6491, 0.121, 0.5611], ["O", "1a", 0.8591, 0.326, 0.9735], ["O", "1a", 0.8981, 0.6897, 0.6759], ["O", "1a", 0.9002, 0.7203, 0.0768]], "relaxed_in": "r²SCAN+U (U = 1.7 eV on Mn and 1 eV on V)", "starting_structure": "a calculated one from the Materials Project"}, "values": {"filled_shells": {"Mn 3d": {"electrons_per_atom": 5.1, "centre_eV": -3.61, "lower_mark_eV": -6.2, "upper_mark_eV": -1.6}, "V 3d": {"electrons_per_atom": 3.0, "centre_eV": -4.35, "lower_mark_eV": -6.7, "upper_mark_eV": -0.7}, "O 2p": {"electrons_per_atom": 4.9, "centre_eV": -4.8, "lower_mark_eV": -6.6, "upper_mark_eV": -3.0}}, "shares_within_0.3_eV_of_the_valence_band_top_percent": {"V 3d": 67, "O 2p": 26, "Mn 3d": 2, "the rest": 4}, "shares_within_0.3_eV_of_the_conduction_band_bottom_percent": {"V 3d": 78, "O 2p": 17, "Mn 3d": 1, "the rest": 5}, "shares_of_the_highest_filled_state_percent": {"V 3d": 66, "O 2p": 29, "Mn 3d": 1, "the rest": 4}, "shares_of_the_lowest_empty_state_percent": {"V 3d": 80, "O 2p": 15, "the rest": 5}, "other_spins_edge_below_the_valence_band_top_eV": 2.59, "other_spins_edge_above_the_conduction_band_bottom_eV": 0.48, "top_and_bottom_have_opposite_spins": false}, "ground_state": {"method": "r²SCAN+U", "program": "our DFT code", "energy_above_hull_meV_per_atom": 76, "magnetic_order": "ferromagnetic"}, "notes_on_the_results": {"notes": ["The remaining notes are on the crystal's structure and ground state.", "The electrons with a U may settle in several states, and this is the lowest that a search found in this cell."]}, "run_times": {"this_property": ["Our DFT code, r²SCAN+U single point with density of states (19 atoms, 150 k-points, 891-point k-mesh for the density of states, spin-polarised): 5.0 min on 16 vCPUs (AMD EPYC)."]}}